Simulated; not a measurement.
{"formula": "Sc3RuGa3Si2", "space_group": "P-62m", "property": "electric field gradients and quadrupole couplings", "method": {"name": "r²SCAN", "program": "dft", "known_error": "In our tests on 74 crystals, 83 quadrupole couplings of various elements lay typically 10% from the measured ones, and within 25% four times in five, though small ones can be far off."}, "notes": ["The gradients are for atoms at rest. Vzz is the tensor's principal value of largest size. A coupling is the size of eQVzz/h, for the isotope's tabulated quadrupole moment Q (Stone, IAEA, INDC(NDS)-0833, 2021)."], "caution": "Some of these results are doubtful; see the notes after them.", "structure": {"cell": {"a": 6.565, "c": 4.072}, "sites": [["Sc", "3f", 0.421, 0, 0], ["Ru", "1a", 0, 0, 0], ["Ga", "3g", 0.7582, 0, 0.5], ["Si", "2d", "1/3", "2/3", 0.5]], "relaxed_in": "r²SCAN", "starting_structure": "a calculated one from the Alexandria database"}, "values": {"sites": {"Sc": {"Vzz_1e21_V_per_m2": 1.59, "asymmetry": 0.72, "isotope": "45Sc", "quadrupole_coupling_size_MHz": 8.48, "highest_NQR_line_MHz": 1.72}, "Ru": {"Vzz_1e21_V_per_m2": 3.28, "asymmetry": 0.0, "isotope": "101Ru", "quadrupole_coupling_size_MHz": 36.4, "highest_NQR_line_MHz": 10.9}, "Ga": {"Vzz_1e21_V_per_m2": -9.7, "asymmetry": 0.39, "Vzz_axis": "along c", "isotope": "69Ga", "quadrupole_coupling_size_MHz": 40.1, "highest_NQR_line_MHz": 20.6}, "Si": {"Vzz_1e21_V_per_m2": -2.62, "asymmetry": 0.0}}}, "ground_state": {"method": "r²SCAN", "program": "dft", "energy_above_hull_meV_per_atom": 36, "magnetic_order": "none"}, "notes_on_the_results": {"notes": ["By Löwdin's projections, Ga's p orbital along the axis of Vzz holds 1.00 electrons, and the two across it 0.70 each on average. These counts move charge from anions to cations, so they compare only between sites with like neighbours, and to about 0.03 electron. In our tests such counts followed large changes of a gradient, but not always those of about 10%.", "At Sc, Ru and Si, a coarser mesh of k-points may change the gradient by up to a quarter, or by 0.04 × 10²¹ V/m² where it is small."]}, "run_times": {"this_property": ["r²SCAN single point with electric field gradients (9 atoms, 3,380 k-points): 38 s on 16 vCPUs (Intel Xeon).", "r²SCAN single point with electric field gradients (9 atoms, 1,600 k-points): 59 s on 4 vCPUs (Intel Xeon).", "r²SCAN single point (9 atoms, 768 k-points): 77 s on 4 vCPUs (Intel Xeon).", "Together these used 19 vCPU-minutes."]}}